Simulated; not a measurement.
{"step": "Mo(cyclo[CCHCHCHCHCH])(C6H6)* → Mo(C6H6)* + cyclo[CCHCHCHCHCH]*", "abbreviations": {"C6H6": "benzene, C6H6"}, "face": "Mo₃Si(110)", "about": "Part of a network of reactions for the thermal atomic layer deposition of Mo3Si on itself. The slab was cut from the crystal at rev-vdW-DF2's lattice (a = 4.891 Å), and is 6.7 Å thick, with its lowest 44% of atoms held and Si outermost. In rev-vdW-DF2 it had the lowest surface energy of 15 endings of 5 low-index faces that aren't polar, each in its smallest cell, at chemical potentials midway between those of the film's equilibria with its two neighbouring solids. In rev-vdW-DF2's tests of this slab with Cl, CO and an adatom, a finer k-mesh than the energies' moved an energy of adsorption by up to 0.008 eV (0.5%), a wider cell (where the site was the same) by 0.005 eV (0.3%), and more held layers by 0.05 eV (3.1%), where the percentages are of those energies' mean size.", "method": "Plane-wave PAW DFT in our DFT code. rev-vdW-DF2 made the structures and vibrations, from starts that learned potentials proposed, and r²SCAN+rVV10, optB88-vdW and RPBE are single points on those structures. optB88-vdW is close kin to rev-vdW-DF2, so their agreement shows little, and RPBE has no dispersion, so it binds large fragments too weakly. A star marks what is adsorbed. Each fragment is alone in its cell on a clean face, where a film that grows is crowded and rough. Energies are electronic, with no zero-point energy unless they say so. The slab is Mo72Si36, with its lowest 48 atoms held, in a cell of 2.03 nm² by 25 Å, with a dipole correction. Its k-mesh is 2×2 shifted for structures and 2×2 shifted for energies, which are extrapolated from a Gaussian smearing of 0.2 eV. Each energy had a search for lower electronic states. rev-vdW-DF2's also tested for a magnet, and the other methods have spin only where it found one. Wavenumbers are with the slab held still, so by the reduced mass the stretch of a bond to one of its atoms is too low, by up to about half where that atom is much the lighter. Reactants and products are each at their lowest found, and apart, from runs that aren't among those timed here. Atoms count as bonded within 1.22 times the sum of their covalent radii plus 0.1 Å, and hollows of different stacking aren't told apart.", "search": "The learned potential PET-MAD began 32 scans, and refined the lowest, which it also tried at 24 other places. Another learned potential climbed from 32 copies of the lowest tops. DFT tried 3 of the lowest paths, and a lower one may exist. Moves between sites and conformers are taken to be faster than the step. One calculator jumped between all these structures, which is the likely cause of any warning on its trajectory's energy.", "known_errors": ["Against 15 barriers of small molecules on Ru, Rh, Ir and NiAl, derived from measurements (three are those of functionals that match molecular beams, one of them RPBE), the mean absolute error was 0.41 eV (46% of the mean size) in rev-vdW-DF2, 0.50 (55%) in r²SCAN+rVV10, 0.35 (39%) in optB88-vdW and 0.16 (18%) in RPBE. On average rev-vdW-DF2 put the 7 from the gas 0.56 eV (77%) too low, the 5 splittings on the surface 0.29 eV (31%) too low and the 3 recombinations 0.28 eV (22%) too high. In rev-vdW-DF2, 29 differences between them of over 0.2 eV (0.87 on average) were 58% off, and 86% had the right sign. So rev-vdW-DF2 missed our pass mark (0.2 eV and 25%, with differences under 50% off and 85% right in sign). RPBE met it. Trends between faces are barely tested. No measured case had a halogen, a precursor or a large ligand, or was on Mo or a silicide.", "In all 26 whole reactions that were checked against tabulated enthalpies (of metal halides, carbonyls and RuO₄), all four methods put the way from the gaseous precursor to the film too far uphill, by a mean 1.6 to 1.9 eV a molecule (47% to 57% of the mean size). Their spread doesn't show this error, and how it's shared among the steps is unknown.", "A random 162 steps were searched again on PET-MAD alone, about three times as hard and from another seed. In rev-vdW-DF2 its top was over 0.1 eV lower (about 14% of a typical barrier) in 24, and that much higher in 11. Only 10 of the lower ones were converged saddles that lead to the products, and those were at most 0.5 eV lower.", "As a test of the program alone, VASP made r²SCAN+rVV10 single points on the same structures for 1099 steps of smaller fragments without spin. Its barriers differed from our DFT code's by a mean 0.004 eV (0.6% of their mean size), and by at most 0.03."], "outcome": "The top is a saddle that was converged on DFT's forces, with a negative curvature along its mode. DFT relaxations from its two sides gave the structures before and after it. Those could stop at 0.05 eV/Å, so either may be a shelf and no true minimum.", "top_above_the_reactants_eV": {"rev-vdW-DF2": 0.44, "r²SCAN+rVV10": 0.37, "optB88-vdW": 0.43, "RPBE": 0.3, "range": "0.14 eV, 36% of their mean size (0.07 eV without RPBE)"}, "reaction_energy_eV": {"rev-vdW-DF2": -0.59, "r²SCAN+rVV10": -0.62, "optB88-vdW": -0.45, "RPBE": -0.43, "range": "0.19 eV, 36% of their mean size (0.17 eV without RPBE)", "signs": "agree"}, "rates": {"about": "By transition-state theory, at kT/h over the highest in free energy of the top and the two sides, with no tunnelling, diffusion or count of equivalent paths. Where two fragments meet, a constant is per site, and is to be multiplied by both coverages. The adsorbate's atoms vibrate harmonically on a rigid slab, with imaginary modes and those under 50 cm⁻¹ raised to that, which understates the entropy of what is loosely bound.", "°C": [200, 300, 400], "forward": {"rev-vdW-DF2_zero_point_change_to_the_top_eV": -0.02, "rev-vdW-DF2_prefactor_over_the_top_at_300_°C_per_s": "3.9e+12", "log10_rate_constant_per_s": {"rev-vdW-DF2": [8.1, 8.9, 9.5], "r²SCAN+rVV10": [8.8, 9.5, 10.0], "optB88-vdW": [8.2, 8.9, 9.5], "RPBE": [9.5, 10.1, 10.5], "range": [1.4, 1.2, 1.0], "range_without_RPBE": [0.7, 0.6, 0.5]}}, "backward": {"rev-vdW-DF2_zero_point_change_to_the_top_eV": 0.02, "rev-vdW-DF2_prefactor_over_the_top_at_300_°C_per_s": "3.4e+12", "log10_rate_constant_per_s": {"rev-vdW-DF2": [1.4, 3.4, 4.7], "r²SCAN+rVV10": [1.8, 3.7, 5.0], "optB88-vdW": [2.9, 4.6, 5.8], "RPBE": [4.5, 5.9, 6.9], "range": [3.1, 2.5, 2.2], "range_without_RPBE": [1.5, 1.2, 1.1]}}}, "in_rev-vdW-DF2": {"apart": {"Mo(cyclo[CCHCHCHCHCH])(C6H6)*": "Mo to 2 Mo and 2 Si; C to 1 Mo", "Mo(C6H6)*": "Mo to 3 Mo and 3 Si", "cyclo[CCHCHCHCHCH]*": "C to 1 Mo and 1 Si; C to 1 Mo (×2)"}, "along_the_path": {"before": {"eV_against_the_top_on_the_structures_mesh": -0.44, "parting_Mo1–C14_Å": 2.27, "bonded": "Mo to 2 Mo and 2 Si; C to 1 Mo"}, "top": {"eV_against_the_top_on_the_structures_mesh": 0.0, "parting_Mo1–C14_Å": 3.04, "bonded": "Mo to 2 Mo and 2 Si; C to 1 Si"}, "after": {"eV_against_the_top_on_the_structures_mesh": -0.44, "parting_Mo1–C14_Å": 4.14, "bonded": "Mo to 2 Mo and 2 Si; C to 1 Si"}}, "at_the_top": {"bonds_to_the_slab_Å": {"Mo1–Si(s)": [2.58, 2.72], "Mo1–Mo(s)": [2.66, 2.91], "C14–Si(s)": [1.96]}, "own_bonds_Å": {"Mo1–C2": 2.29, "Mo1–C4": 2.29, "C2–C4": 1.43, "Mo1–C6": 2.29, "C4–C6": 1.42, "Mo1–C8": 2.31, "C6–C8": 1.42, "Mo1–C10": 2.33, "C8–C10": 1.41, "Mo1–C12": 2.29, "C2–C12": 1.43, "C10–C12": 1.42, "C14–C15": 1.42, "C15–C17": 1.4, "C17–C19": 1.4, "C19–C21": 1.4, "C14–C23": 1.42, "C21–C23": 1.39}, "bader_charge_e": -0.29, "bader_charges_e": {"Mo1": 0.71, "C2": -0.14, "C4": -0.11, "C6": -0.13, "C8": -0.12, "C10": -0.11, "C12": -0.12, "C14": -0.68, "C15": -0.03, "C17": -0.02, "C19": -0.03, "C21": -0.02, "C23": -0.03}, "work_function_eV": {"clean": 4.7, "with_it": 3.93}, "d_band_centre_of_the_bonded_atoms_when_clean_eV": -0.28, "largest_move_of_a_slab_atom_Å": 0.12, "wavenumbers_cm-1": "91i 43 55 60 75 97 112 137 153 156 193 224 317 342 352 387 404 409 414 588 596 600 604 623 673 709 768 813 818 829 880 893 897 913 946 958 969 976 981 989 992 999 1026 1061 1114 1117 1127 1146 1167 1275 1303 1320 1383 1403 1409 1411 1439 1458 1470 1531 1548 3034 3042 3072 3072 3080 3091 3094 3097 3107 3117 3128", "structure_Å": "Mo1 0.00 0.00 1.73; C2 -1.96 0.89 2.52; H3 -2.83 1.26 1.97; C4 -1.90 -0.48 2.91; H5 -2.71 -1.15 2.63; C6 -0.79 -0.95 3.66; H7 -0.73 -2.00 3.94; C8 0.24 -0.04 4.03; H9 1.11 -0.42 4.56; C10 0.20 1.32 3.64; H11 1.02 1.99 3.89; C12 -0.89 1.78 2.86; H13 -0.93 2.82 2.52; C14 2.41 -1.86 1.80; C15 3.24 -0.85 2.35; H16 3.68 -0.11 1.69; C17 3.57 -0.85 3.71; H18 4.24 -0.08 4.09; C19 3.08 -1.84 4.55; H20 3.38 -1.87 5.60; C21 2.18 -2.80 4.05; H22 1.78 -3.57 4.71; C23 1.83 -2.79 2.71; H24 1.16 -3.56 2.32; Mo(s) -1.45 1.03 -0.57; Mo(s) 1.21 -0.59 -0.56; Si(s) -1.24 -1.50 0.03; Si(s) 1.02 1.91 0.09; Si(s) 2.74 -2.65 0.04"}}, "notes": ["Whatever has over nine atoms other than H is in a wider cell than the rest. Each energy is taken against its own cell's clean slab."], "run_times": ["a search for a fragment's poses with the learned potential PET-MAD (132 atoms): 1,518 s on 16 vCPUs (AMD EPYC).", "a search for a step's saddles with the learned potential PET-MAD (132 atoms): 1,860 s on 16 vCPUs (AMD EPYC).", "rev-vdW-DF2 search for a saddle and its ends in our DFT code, with the learned potential PET-MAD choosing the steps, 2 runs (132 atoms): 938 to 1,603 s each on 16 vCPUs (AMD EPYC).", "rev-vdW-DF2 relaxation of a slab in our DFT code (108 atoms): 55 s on 16 vCPUs (AMD EPYC).", "rev-vdW-DF2 single point on a slab in our DFT code, with a search for lower electronic states, 3 runs (108 to 132 atoms): 33 to 306 s each on 16 vCPUs (AMD EPYC).", "r²SCAN+rVV10 single point on a slab in our DFT code, with a search for lower electronic states, 2 runs (108 to 132 atoms): 122 to 261 s each on 16 vCPUs (AMD EPYC).", "optB88-vdW single point on a slab in our DFT code, with a search for lower electronic states, 2 runs (108 to 132 atoms): 48 to 82 s each on 16 vCPUs (AMD EPYC).", "RPBE single point on a slab in our DFT code, with a search for lower electronic states, 2 runs (108 to 132 atoms): 31 to 64 s each on 16 vCPUs (AMD EPYC).", "searches for saddles and their ends with a learned potential, and not DFT (132 atoms): 13 s on one shared H100.", "rev-vdW-DF2 force constants of an adsorbate by finite differences in our DFT code, 4 runs (132 atoms): 1,287 to 1,949 s each on 16 vCPUs (AMD EPYC, Intel Xeon)."]}